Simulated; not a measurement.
{"formula": "Rb2CaBe2S4", "space_group": "C2/m", "property": "relaxed structure and formation energy", "method": {"name": "r²SCAN", "program": "dft", "known_error": "On compounds other than oxides and halides in our tests, it missed measured formation enthalpies by 0.06 eV per atom and volumes by 1.6% on average. Its competing phases and elements may have used any of our builds. Put on one zero, their energies agreed within 0.13 meV per atom in nine of ten, but about one magnetic run in fifty ended in another state."}, "notes": ["A learned potential took the relaxation's first steps, and DFT finished it. No distortion of lower symmetry was looked for, except any that an order of spins or orbitals brings, so the crystal may be unstable against one.", "The hull is built from a list of measured and predicted phases of these elements, in the same method. Most of those were relaxed by a learned potential and then loosely by DFT, which in a few left the potential's cell as it was.", "A label such as S1 counts that element's sites, in the structure's order.", "The formation energy is relative to bcc Rb, fcc Ca, hcp Be and orthorhombic S₈.", "Our list of phases has no other structure of this formula, so none was compared.", "The gap in r²SCAN is typically 20 to 30% too narrow, by our tests."], "structure": {"cell": {"a": 14.793, "b": 3.814, "c": 7.778, "beta": 110.47}, "sites": [["Rb", "4i", 0.129, 0, 0.5375], ["Ca", "2a", 0, 0, 0], ["Be", "4i", 0.3246, 0, 0.0341], ["S", "4i", 0.2079, 0, 0.1382], ["S", "4i", 0.4625, 0, 0.2215]], "relaxed_in": "r²SCAN", "before_relaxation": {"source": "a calculated one from the Alexandria database", "space_group": "C2/m", "cell": {"a": 14.915, "b": 3.827, "c": 7.837, "beta": 110.58}, "sites": [["Rb", "4i", 0.1288, 0, 0.5399], ["Ca", "2a", 0, 0, 0], ["Be", "4i", 0.3243, 0, 0.0333], ["S", "4i", 0.2081, 0, 0.1369], ["S", "4i", 0.4619, 0, 0.2202]]}}, "values": {"formation_energy_eV_per_atom": -1.521, "energy_above_hull_meV_per_atom": 43, "cohesive_energy_eV_per_atom": 4.08, "band_gap_eV": 3.37, "gap_is_direct": false, "least_direct_gap_eV": 3.41, "density_g_per_cm3": 2.89, "volume_Å3_per_atom": 22.84, "magnetic_order": "none", "dimensions_of_bonding": 3, "is_polar": false, "nearest_neighbours_Å": {"Be–S": 2.05, "Ca–S": 2.75, "Rb–S": 3.28}, "neighbours": {"Rb": "7 S at 3.28 to 3.68 Å, 1 Rb at 3.65 Å and 2 Be at 3.69 Å [1 more S at 4.40 Å]", "Ca": "6 S (4 at 2.75 and 2 at 2.88 Å) [CaS₆ octahedron, angles 79 to 101°]", "Be": "4 S (1 at 2.05, 1 at 2.15 and 2 at 2.28 Å) [BeS₄ tetrahedron, uneven bonds, angles 101 to 118°]", "S1": "3 Be (1 at 2.15 and 2 at 2.28 Å), 1 Ca at 2.88 Å and 3 Rb (2 at 3.40 and 1 at 3.68 Å)", "S2": "1 Be at 2.05 Å, 2 Ca at 2.75 Å and 4 Rb (2 at 3.28 and 2 at 3.39 Å)"}, "shortest_distances_of_other_pairs_Å": {"Be–Be": 2.82, "Ca–Be": 3.3, "Ca–Ca": 3.81, "Rb–Ca": 3.94}, "lowest_mixture_of_other_formulas": [{"formula": "Rb2Be3S4", "space_group": "Ibam", "share_of_atoms": 0.5, "formation_energy_eV_per_atom": -1.3, "structure_is_by_analogy": true}, {"formula": "Rb2BeS2", "space_group": "P2_1/c", "share_of_atoms": 0.278, "formation_energy_eV_per_atom": -1.321, "structure_is_by_analogy": true}, {"formula": "CaS", "space_group": "Fm-3m", "share_of_atoms": 0.222, "formation_energy_eV_per_atom": -2.461, "structure_is_from": "the Materials Project"}], "energy_above_that_mixture_meV_per_atom": 43}, "notes_on_the_results": {"notes": ["Through its 6 S, Ca shares edges with 2 Ca and 4 Be, and corners with 2 Be. Through its 4 S, Be shares edges with 2 Ca and 2 Be, and corners with 1 Ca and 2 Be (Be–S–Be 113°). That count leaves out Rb.", "No moments survive from a start with parallel spins.", "The band gap is indirect, from the zone-boundary point k = (1, 0, −0.5) to the zone-boundary point k = (1, 0, 0). The least direct gap lies at the zone-boundary point k = (1, 0, 0). Here k is in the reciprocal axes of the conventional cell."]}, "run_times": {"relaxation_and_ground_state": ["The learned potential PET-MAD, first guess at the structure, which DFT may not use (9 atoms): 13 s on 4 vCPUs (AMD EPYC).", "r²SCAN single point, 2 runs (9 atoms): 18 s (48 k-points, spin-polarised) and 26 s (200 k-points) on 4 vCPUs (Intel Xeon).", "r²SCAN relaxation (9 atoms, 48 k-points, 5 steps): 24 s on 4 vCPUs (Intel Xeon).", "r²SCAN single point with band energies, 2 runs (9 atoms, 48 k-points): 13 s (bands at 10 k-points) and 16 s (bands at 87 k-points) on 4 vCPUs (Intel Xeon).", "Together these used 7.3 vCPU-minutes."]}}